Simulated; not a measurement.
{"formula": "CsNaBi", "space_group": "P-1", "property": "spin–orbit splittings at the band edges", "method": {"name": "r²SCAN with spin–orbit coupling", "program": "dft", "known_error": "In our tests on 11 semiconductors with no atom heavier than tellurium, r²SCAN's split-off energies were typically 5% under the measured ones (in Carrier and Wei, arXiv:cond-mat/0403409), while its gaps are usually too narrow, and its spin splittings have had only one test against measurement (Sakano et al., arXiv:1205.3005)."}, "notes": ["The bands, and so the gap, were made self-consistent with spin–orbit coupling, with no atom moved.", "The crystal has an inversion, which with time reversal keeps every level twofold, so no band's spins are split.", "Coordinates of k are in the reciprocal axes of the conventional cell.", "The remaining notes are on the crystal's structure and ground state.", "The ground state's two gaps alone don't show whether spin–orbit coupling has inverted the bands.", "Without spin–orbit coupling, the gap in r²SCAN+rVV10 of a compound of Pb, Bi or Po can be far wider than the real one, as it is in PbTe and Bi₂Te₃.", "With spin–orbit coupling a gap in r²SCAN+rVV10 is usually too narrow, unless the bands are inverted, so it needn't be nearer the real one than the gap without."], "caution": "Some of these results are doubtful; see the notes after them.", "values": {"r²SCAN_gap_without_the_coupling_eV": 0.32, "r²SCAN_gap_with_the_coupling_eV": 0.15, "valence_top_at": "near k = (−0.35, 0.21, 0.19)", "conduction_bottom_at": "near k = (−0.1, 0.09, 0.22)", "valence_spin_splitting_meV": 0, "valence_spin_splitting_coefficient_α_eV_Å": 0, "conduction_spin_splitting_meV": 0, "conduction_spin_splitting_coefficient_α_eV_Å": 0}, "structure": {"cell": {"a": 5.792, "b": 5.756, "c": 8.091, "alpha": 87.15, "beta": 77.34, "gamma": 74.35}, "sites": [["Cs", "2i", 0.212, 0.2588, 0.14], ["Na", "2i", 0.2262, 0.6848, 0.4755], ["Bi", "2i", 0.2956, 0.1446, 0.6505]], "relaxed_in": "r²SCAN+rVV10", "starting_structure": "a calculated one from the Alexandria database"}, "ground_state": {"method": "r²SCAN+rVV10", "program": "dft", "energy_above_hull_meV_per_atom": 50, "magnetic_order": "none"}, "notes_on_the_results": {"notes": ["In so narrow a gap the coupling may have inverted the bands, which this calculation doesn't check.", "Without the coupling, neither edge is a threefold level that lies clear of the other bands, so no split-off energy is given."]}, "run_times": {"this_property": ["r²SCAN single point, 2 runs (6 atoms): 10 s (40 k-points) and 29 s (168 k-points) on 4 vCPUs (Intel Xeon).", "r²SCAN single point with band energies (6 atoms, 96 k-points, bands at 275 k-points): 14 s on 16 vCPUs (Intel Xeon).", "r²SCAN single point with band energies, 2 runs (6 atoms, 96 k-points): 27 s (bands at 31 k-points) and 28 s (bands at 45 k-points) on 4 vCPUs (Intel Xeon).", "r²SCAN+SOC single point with band energies (6 atoms, 75 k-points, with a search for the band edges over many further k-points): 12 s on 16 vCPUs (AMD EPYC).", "Together these used 13 vCPU-minutes."]}}